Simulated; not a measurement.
{"formula": "YRh4Sn", "space_group": "F-43m", "property": "plasma frequency and Fermi velocity", "method": {"name": "r²SCAN", "program": "The DFT code and BoltzTraP2 26.3.1", "known_error": "In our tests on 28 metals, its plasma frequencies missed the measured ones by 13% in the median and were mostly too high, most of all in the magnets Fe and FeSn, at 1.7 and 2.6 times the measured."}, "notes": ["BoltzTraP2 interpolated the bands from 73 irreducible k-points. The sums over the Fermi surface are at 300 K, without spin–orbit coupling. The plasma frequency is Drude's, unscreened. All electrons are taken to have one mean free path λ, which isn't calculated. Correlations that make electrons heavier are left out."], "structure": {"cell": {"a": 7.417}, "sites": [["Y", "4a", 0, 0, 0], ["Rh", "16e", 0.6239, 0.6239, 0.6239], ["Sn", "4c", 0.25, 0.25, 0.25]], "relaxed_in": "r²SCAN", "starting_structure": "a calculated one from the Alexandria database"}, "values": {"plasma_frequency_eV": 3.41, "rms_fermi_velocity_1e5_m_per_s": 3.1, "resistivity_times_mean_free_path_1e-16_ohm_m2": 15.3}, "ground_state": {"method": "r²SCAN", "program": "dft", "energy_above_hull_meV_per_atom": 92, "magnetic_order": "none"}, "notes_on_the_results": {"notes": ["On their own k-mesh, these sums have 0.78 states per eV and atom at the Fermi level."]}, "run_times": {"this_property": ["r²SCAN single point with band energies, 3 runs (6 atoms, 432 k-points): from 7 s (bands at 35 k-points) to 32 s (bands at 320 k-points) on 4 vCPUs (AMD EPYC), summing to 49 s.", "BoltzTraP2, band interpolation and Boltzmann transport, 2 runs (6 atoms, 5 bands): 4 s (73 irreducible k-points) and 5 s (35 irreducible k-points) on 4 vCPUs (AMD EPYC).", "Together these used 3.9 vCPU-minutes."]}}